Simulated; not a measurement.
{"formula": "ThS", "space_group": "Fm-3m", "property": "orbital make-up of the electronic states", "method": {"name": "r²SCAN, with Löwdin's projections of the states", "program": "our DFT code", "known_error": "In our tests on 61 crystals, our DFT code and VASP agreed within 0.05 eV on a centre and 1 point on a share nine times in ten, but another choice of orbitals often changes a share by 10 to 60% of itself, and typically moves a centre by 0.1 eV, or by 0.3 for an early metal's d and 0.7 for a metal's p."}, "notes": ["Our DFT code projects the states on free atoms' orbitals, made orthogonal by Löwdin's method, and our own script averages over energy, so counts and shares are approximate.", "A shell's centre is the mean energy of the middle 80% of its filled states, over all its element's atoms, and its marks are the means around their 10% and 90% points. Its count includes its share of the bonds, so a formally empty shell has one too.", "Energies are from the Fermi level, and states are counted down to −12 eV, or −17 for Th 6d and S 3p. A shell may have gaps between its marks, so its centre is a mean and needn't be a level. Weight in a distant band can pull a mark far out, and the centre too.", "Densities of states are of both spins, and are converged to about 5%, except beside narrow peaks and in dips. Those at the Fermi level are averaged over about 0.1 eV, so beside a steep edge they take in its tail.", "The rest of the states lies in shells that aren't named, such as most elements' outer s, or in no orbital, as between the atoms. Most metals' empty p shells aren't projected on, so their neighbours' counts and shares take in part of that weight.", "The d shell of Th is wide enough to take in part of the neighbours' states, so its weight in the filled states and at the Fermi level can be too high.", "The f shell of Th is empty in the free atom, so its count is mixed in from other states, and its weight in the filled states and at the Fermi level depends much on the projection.", "These states are calculated without spin–orbit coupling, which would split Th 5f and Th 6d."], "structure": {"cell": {"a": 5.723}, "sites": [["Th", "4a", 0, 0, 0], ["S", "4b", 0.5, 0.5, 0.5]], "relaxed_in": "r²SCAN", "starting_structure": "a measured one from the Crystallography Open Database"}, "values": {"filled_shells": {"Th 6d": {"electrons_per_atom": 2.7, "centre_eV": null, "lower_mark_eV": null, "upper_mark_eV": -0.5}, "Th 5f": {"electrons_per_atom": 0.7, "centre_eV": -2.05, "lower_mark_eV": -5.6, "upper_mark_eV": -0.2}, "S 3p": {"electrons_per_atom": 4.2, "centre_eV": -5.41, "lower_mark_eV": -6.5, "upper_mark_eV": -4.6}}, "states_at_the_fermi_level_per_eV_per_atom": 0.63, "mean_states_per_eV_per_atom_in_ranges_from_the_fermi_level": {"−1.5 to 0 eV": 0.49, "−0.3 to 0 eV": 0.55, "0 to 0.3 eV": 0.62, "0 to 1.5 eV": 1.32}, "shares_at_the_fermi_level_percent": {"Th 6d": 53, "Th 5f": 36, "S 3p": 3, "the rest": 8}, "states_at_the_fermi_level_per_eV_per_atom_of_its_element": {"Th 6d": 0.67, "Th 5f": 0.45, "S 3p": 0.036}}, "ground_state": {"method": "r²SCAN", "program": "our DFT code", "energy_above_hull_meV_per_atom": 0, "magnetic_order": "none"}, "notes_on_the_results": {"notes": ["Part of Th 6d lies far down, among the s bands, which pull its lower mark down to −10.0 eV, and can pull its centre too, which comes out at −3.57 eV, so neither is given as a value.", "Within 1.5 eV of the Fermi level the density of states, per eV and atom and averaged over about 0.1 eV, is highest (2.52) at the upper end of that range. Within 1.5 eV of the Fermi level it is lowest (0.33) at the lower end of that range."]}, "run_times": {"this_property": ["Our DFT code, r²SCAN single point with density of states (2 atoms, 11×11×11 k-mesh, 20×20×20 k-mesh for the density of states): 4 s on 4 vCPUs (AMD EPYC)."]}}